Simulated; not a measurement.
{"formula": "Fr2ReI6", "space_group": "Fm-3m", "property": "refractive index and optical absorption", "method": {"name": "r²SCAN+rVV10 by independent particles, moved to HSE06's gap, without excitons, local fields, phonons or spin–orbit coupling", "program": "dft", "known_error": "We have no test on magnets, and in our tests on 54 other crystals with direct gaps over 1.2 eV, it missed the refractive index measured below the gap by 3% on average."}, "notes": ["Spin–orbit coupling, which is left out, may change the gap and this spectrum.", "The onsets share the error of HSE06's gap. In our one test on a magnet of a 4d or 5d metal HSE06's gap was about 2 eV wider than the measured one, and in 44 magnetic insulators of 3d metals it missed by 0.7 eV on average.", "The remaining notes are on the crystal's structure and ground state.", "Nearly all the compounds of Fr from which the hull is built are copies of like elements' compounds, so a missing competing phase is likelier than usual.", "Without a U, the gap in r²SCAN+rVV10 of a compound with moments on an open d shell can be several times too narrow.", "With spin–orbit coupling a gap in r²SCAN+rVV10 is usually too narrow, so it needn't be nearer the real one than the gap without.", "The magnetic orders were compared without spin–orbit coupling, which is strong on Re, and can change which is lowest.", "r²SCAN+rVV10 can choose the wrong magnetic order, or give one to a crystal that really has none."], "caution": "Some of these results are doubtful; see the notes after them.", "structure": {"cell": {"a": 11.486}, "sites": [["Fr", "8c", 0.25, 0.25, 0.25], ["Re", "4a", 0, 0, 0], ["I", "24e", 0.2385, 0, 0]], "relaxed_in": "r²SCAN+rVV10", "starting_structure": "a guess, made by putting other elements into another crystal's structure, with its cell estimated from like compounds, by learned potentials and a fit to DFT's volumes"}, "values": {"refractive_index_at_long_wavelengths": 2.22, "electronic_permittivity": 4.93, "refractive_index_at_589_nm": 2.5, "abbe_number": null, "onset_of_direct_absorption_at_1_per_μm_eV": 2.4, "onset_above_band_gap_eV": 0.3, "onset_of_direct_absorption_at_10_per_μm_eV": 2.54, "direct_absorption_at_589_nm_per_μm": 0, "efficiency_of_an_ideal_solar_cell_0.5_μm_thick_by_direct_absorption_percent": 13.7}, "ground_state": {"method": "r²SCAN+rVV10", "program": "dft", "energy_above_hull_meV_per_atom": 0, "magnetic_order": "antiferromagnetic"}, "notes_on_the_results": {"notes": ["Every transition is moved up by 0.66 eV, which makes the least direct gap 2.11 eV, as in HSE06. That is also its band gap.", "The transition across r²SCAN+rVV10's least direct gap is forbidden or nearly so: its Kane energy 2|p|²/m is under 0.01 eV. The first transition at that point whose mean Kane energy is 1 eV or more lies 0.58 eV higher.", "Some polarisation reaches 1 per μm at 2.35 eV, and at 2.48 eV all of them do, a spread of 0.13 eV.", "Up to 9 eV, the mean ε₂, smoothed by 0.1 eV, has 5 peaks, of which the lowest in energy and the most prominent are 4.7 at 2.7 eV, 3.4 at 3.8 eV, 3.5 at 5.6 eV and 6.8 at 7.5 eV.", "The mean index rises by 0.9727 from 656 to 486 nm, for an Abbe number of 1.5, which doesn't count, since the crystal absorbs at or near those wavelengths.", "Sunlight (AM1.5G) offers 12.4 mA/cm² above the band gap of 2.11 eV, of which a film 500 nm thick on a mirror, with no reflection at its front, absorbs 8.3. With only the radiative loss of a perfect absorber with that gap, a film's efficiency would be 13.7%.", "In a magnet one shift for all transitions is crude, and those within an ion's own shell, which colour many such crystals, are missing. Its magnetic order, with its orbitals, has less symmetry than the given structure, and so adds to any difference between polarisations. Domains, or warmth, would average that part out. If p, d or f levels of Re and I form a band edge, spin–orbit coupling mixes them, which can brighten a weak or forbidden transition, though not one that parity forbids, and can shrink the spread between polarisations.", "The order of its spins splits polarisations that the given structure makes alike, so the spread of the onsets is unsure, and the birefringence may owe something to that order.", "The remaining notes are on the crystal's structure and ground state.", "The ground state's band edges weren't searched for again with spin–orbit coupling, so its gap with that may be too wide."]}, "run_times": {"this_property": ["HSE06 single point with band energies (18 atoms, 4 k-points, bands at 2 k-points, spin-polarised): 21 s on 32 vCPUs (Intel Xeon).", "r²SCAN+rVV10 single point with independent-particle optics, 2 runs (18 atoms, 64 k-points, spin-polarised): 2.2 min (1 k-point for the optics, 43 empty bands) and 46 min (135 empty bands, k·p interpolation between the k-points) on 16 vCPUs (Intel Xeon).", "Together these used 13 vCPU-hours."]}}